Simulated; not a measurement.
{"solid": "Ni31Si12", "about": "A crystal that was tested as a rival to conductors in their atomic layer deposition. It may be unstable, or no solid at these temperatures. It was relaxed from a database's structure, with no shaking. No other forms were searched, so this needn't be the lowest or the usual one.", "method": "Plane-wave PAW DFT, with no Hubbard U or spin–orbit coupling. rev-vdW-DF2 made the structures, and the other functionals are single points on those. Each energy had a search for lower electronic states, and is extrapolated to no smearing. optB88-vdW is close kin to rev-vdW-DF2, so their agreement shows little, and RPBE has no dispersion, which leaves layered and molecular crystals strained or unbound. Every functional's thermal terms come from rev-vdW-DF2's harmonic phonons (by phonopy), at a fixed volume, with no electronic, magnetic or configurational entropy. Melting, sublimation and other changes of phase are ignored.", "lab_check": "Against 26 measured enthalpies of formation of silicides and aluminides, the mean absolute error was 0.032 eV an atom (5.9% of the mean size) in rev-vdW-DF2, 0.046 (8.6%) in r²SCAN+rVV10, 0.049 (9.1%) in optB88-vdW and 0.026 (4.8%) in RPBE. In rev-vdW-DF2, 226 differences between them of over 0.1 eV an atom (0.29 on average) were 15% off, and 100% had the right sign. So rev-vdW-DF2 met our pass mark (0.07 eV an atom and 15%, with differences under 50% off and 85% right in sign). Other solids weren't checked.", "formation_in_eV_an_atom": {"from": "solid Ni and solid Si", "static_energy": {"rev-vdW-DF2": -0.474, "r²SCAN+rVV10": -0.472, "optB88-vdW": -0.419, "RPBE": -0.463}, "agreement_on_that": "The methods agree on the sign, and range over 0.05 eV an atom, or 12% of their mean.", "enthalpy_at_298_K": {"rev-vdW-DF2": -0.475, "r²SCAN+rVV10": -0.473, "optB88-vdW": -0.42, "RPBE": -0.464}, "free_energy_at_200_°C": {"rev-vdW-DF2": -0.484, "r²SCAN+rVV10": -0.483, "optB88-vdW": -0.43, "RPBE": -0.473}, "free_energy_at_300_°C": {"rev-vdW-DF2": -0.487, "r²SCAN+rVV10": -0.485, "optB88-vdW": -0.432, "RPBE": -0.476}, "free_energy_at_400_°C": {"rev-vdW-DF2": -0.489, "r²SCAN+rVV10": -0.487, "optB88-vdW": -0.434, "RPBE": -0.478}}, "in_rev-vdW-DF2": {"space_group": "P321 (150)", "volume_in_Å³_an_atom": 10.89, "shortest_distances_in_Å": {"Ni–Ni": 2.377, "Ni–Si": 2.24}, "structure": {"cell": {"a_Å": 6.646, "b_Å": 6.646, "c_Å": 12.246, "alpha": 90.0, "beta": 90.0, "gamma": 120.0}, "fractional_positions": "Si 0.6486 0.6486 0.5000; Si 0.0000 0.3514 0.5000; Si 0.3514 0.0000 0.5000; Si 0.3189 0.3189 0.0000; Si 0.0000 0.6811 0.0000; Si 0.6811 0.0000 0.0000; Si 0.6667 0.3333 0.2260; Si 0.3333 0.6667 0.7740; Si 0.6667 0.3333 0.7246; Si 0.3333 0.6667 0.2754; Si 0.0000 0.0000 0.7075; Si 0.0000 0.0000 0.2925; Ni 0.0789 0.4118 0.9046; Ni 0.6649 0.9622 0.1977; Ni 0.0378 0.7027 0.1977; Ni 0.2973 0.3351 0.1977; Ni 0.7027 0.0378 0.8023; Ni 0.3351 0.2973 0.8023; Ni 0.9622 0.6649 0.8023; Ni 0.3578 0.0346 0.3051; Ni 0.9654 0.3232 0.3051; Ni 0.6768 0.6422 0.3051; Ni 0.3232 0.9654 0.6949; Ni 0.6422 0.6768 0.6949; Ni 0.0346 0.3578 0.6949; Ni 0.6304 0.9381 0.4036; Ni 0.0619 0.6923 0.4036; Ni 0.3077 0.3696 0.4036; Ni 0.6923 0.0619 0.5964; Ni 0.3696 0.3077 0.5964; Ni 0.9381 0.6304 0.5964; Ni 0.5882 0.6671 0.9046; Ni 0.3329 0.9211 0.9046; Ni 0.6671 0.5882 0.0954; Ni 0.9211 0.3329 0.0954; Ni 0.4118 0.0789 0.0954; Ni 0.6667 0.3333 0.4331; Ni 0.3333 0.6667 0.5669; Ni 0.6667 0.3333 0.9270; Ni 0.3333 0.6667 0.0730; Ni 0.0000 0.0000 0.9029; Ni 0.0000 0.0000 0.0971; Ni 0.0000 0.0000 0.5000"}, "phonons": {"atoms_in_the_supercell": 129, "highest_in_cm⁻¹_with_no_LO–TO_splitting": 401, "zero_point_energy_in_eV_an_atom": 0.042, "entropy_at_298_K_in_J/K_a_mole_of_formula_units": 1167.4}}, "run_times": ["rev-vdW-DF2 relaxation of a crystal (43 atoms): 37 s on 16 vCPUs (AMD EPYC).", "rev-vdW-DF2 single point, with a search for lower electronic states (43 atoms): 101 s on 16 vCPUs (AMD EPYC).", "r²SCAN+rVV10 single point, with a search for lower electronic states (43 atoms): 202 s on 16 vCPUs (AMD EPYC).", "optB88-vdW single point, with a search for lower electronic states (43 atoms): 95 s on 16 vCPUs (AMD EPYC).", "RPBE single point, with a search for lower electronic states (43 atoms): 92 s on 16 vCPUs (AMD EPYC).", "rev-vdW-DF2 forces for phonopy's finite displacements, in the DFT code (129 atoms): 2,329 s on 16 vCPUs (AMD EPYC)."]}